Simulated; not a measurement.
{"formula": "C6H6N4O3Pb", "space_group": "P-1", "property": "point defect", "of": {"defect": "F on O's site", "site": ["O", "2i", 0.2069, 0.1053, 0.017]}, "method": {"name": "HSE06 supercell at one k-point, with the atoms held where r²SCAN+rVV10 left them after a search in PBEsol, and corrected for its size", "program": "VASP 6.6.1, with our DFT code for the band gap and the permittivities, and pydefect 0.10.1 for the correction"}, "notes": ["Charges from +1 to −1 were calculated, in a supercell of 120 atoms whose images lie 10.6 Å apart. There, at one mean-value k-point, away from Γ, VASP relaxed 13 defect structures with PBEsol, and then, with r²SCAN+rVV10, the best at each charge that the defect held. A relaxation stops, often at its first step in the second functional, once it is predicted to gain under 4 meV more in the first or 8 meV in the second, and that gain is counted. One that runs out of steps may have up to 50 meV left. The size correction (after Kumagai and Oba) uses a static permittivity of 6.1 to 11.1 by axis. Of three sites it is on the one that is lowest at a charge of +1, by 0.80 and 0.91 eV in PBEsol. Its other charges were started only there, and on another site its levels may differ.", "VASP then ran HSE06 on three of the defect's structures and on the perfect cell, with the atoms held. Those are the states that were stable in r²SCAN or might become so, and the hybrid hasn't tested any other charge. The valence-band top is the perfect cell's highest level, moved by r²SCAN's step from its k-point to the true top, and the gap of 3.6 eV is HSE06's by our DFT code. These values leave out spin–orbit coupling, which hardly changes the ground state's gap.", "Only the nearest neighbours are listed, so longer bonds may be left out.", "In such a compound of Pb, HSE06's gap may be too wide as well as too narrow, and the levels' depths err with it.", "The remaining notes are on the crystal's structure and ground state.", "r²SCAN makes azides too stable beside N₂. So an azide can seem stable though the real one would release energy by giving off N₂.", "The gap in r²SCAN+rVV10 is typically 20 to 30% too narrow, by our tests."], "caution": "Some of these results are doubtful; see the notes after them.", "structure": {"cell": {"a": 6.864, "b": 7.92, "c": 8.559, "alpha": 87.19, "beta": 70.17, "gamma": 69.75}, "sites": [["Pb", "2i", 0.0627, 0.4114, 0.2236], ["C", "2i", 0.1636, 0.9075, 0.6363], ["C", "2i", 0.1626, 0.2216, 0.6051], ["C", "2i", 0.2291, 0.0339, 0.5339], ["C", "2i", 0.3257, 0.6893, 0.4183], ["C", "2i", 0.3478, 0.9822, 0.3655], ["C", "2i", 0.3972, 0.807, 0.3069], ["O", "2i", 0.0701, 0.2532, 0.7622], ["O", "2i", 0.1926, 0.343, 0.51], ["O", "2i", 0.2069, 0.1053, 0.017], ["N", "2i", 0.2088, 0.7389, 0.58], ["N", "2i", 0.21, 0.5351, 0.9174], ["N", "2i", 0.3157, 0.6284, 0.9093], ["N", "2i", 0.4226, 0.7165, 0.9025], ["H", "2i", 0.0662, 0.9442, 0.7672], ["H", "2i", 0.1612, 0.1453, 0.9207], ["H", "2i", 0.2842, 0.9754, -0.0049], ["H", "2i", 0.3615, 0.5504, 0.379], ["H", "2i", 0.4036, 0.0774, 0.283], ["H", "2i", 0.4917, 0.7609, 0.1775]], "relaxed_in": "r²SCAN+rVV10", "starting_structure": "a measured one from the Crystallography Open Database"}, "values": {"host_band_gap_eV": 3.6, "stable_charges": null, "transition_levels": [{"charges": "+1/-1", "above_valence_band_eV": null, "below_conduction_band_eV": null}]}, "ground_state": {"method": "r²SCAN+rVV10", "program": "our DFT code", "energy_above_hull_meV_per_atom": 235, "magnetic_order": "none"}, "notes_on_the_results": {"notes": ["As the Fermi level rises through the gap, the defect's charge seems to go from +1 to −1. (+1/−1) isn't settled: at a charge of 0, the study in r²SCAN, with self-interaction taken out, traps its electron, and the hybrid binds it less than that study does, and by under 0.6 eV if at all, on a structure from that study. Whatever that state's energy, the charges +1 and −1 cross 2.80 eV above the valence-band top and 0.79 eV below the conduction-band bottom, so the donor level is at least that deep. The charge of −1 may not be stable at all, since the state at a charge of 0 may lie lower.", "Counting from the valence-band top, the study from r²SCAN+rVV10's energies, in the same gap, has (+1/0) at 2.15 eV; (0/−1) unsettled at 3.15 eV. That study's energy at a charge of 0 isn't plain r²SCAN's, whose self-interaction tends to spread a carrier. The trapped electron's energy is taken from its orbital, as calculated in the same structure without that carrier.", "At a charge of +1, it has 2 H at 1.24 to 1.31 Å, where O had 2 H at 0.98 Å, and lies 0.5 Å off the site, and 2 H atoms have moved 0.6 to 0.7 Å away from the defect's site. At a charge of −1, it has 4 H at 2.14 to 2.44 Å and 1 Pb at 2.17 Å, where O had 3 H at 0.97 to 2.27 Å, and lies 0.9 Å off the site, and 2 H atoms have moved 1.0 to 1.1 Å off their sites.", "With self-interaction taken out, the study in r²SCAN traps an electron 1.44 eV from the conduction-band bottom, at a charge of 0. Methods can differ by half an eV or more on such a carrier, even on one structure.", "These further numbers aren't settled. A state at a charge of 0 isn't counted, since a carrier is bound less than in r²SCAN with its self-interaction taken out. If it is counted, then by HSE06's own states, at +1, 0 and −1, the metastable (+1/0) lies 0.58 eV below the conduction-band bottom."], "on_the_method": {"known_error": "Twenty donors' levels were 0.13 eV from measured ones on average, but the eight deeper than 0.1 eV were 0.3 off and the worst 1.2."}}, "run_times": {"this_property": ["Our DFT code, r²SCAN single point, 2 runs (40 atoms): 8 s (36 k-points) and 19 s (120 k-points) on 16 vCPUs (AMD EPYC).", "Our DFT code, r²SCAN single point with band energies, 4 runs (40 atoms): from 12 s (36 k-points, bands at 30 k-points) to 23 s (60 k-points, bands at 4 k-points) on 16 vCPUs (AMD EPYC), summing to 77 s.", "Our DFT code, HSE06 single point with band energies (40 atoms, 36 k-points, bands at 3 k-points): 2.5 min on 32 vCPUs (Intel Xeon).", "Our DFT code, r²SCAN DFPT Γ-point phonons, permittivity and Born charges with their ground state (40 atoms, 48 k-points, further k-points of its own for the field's response): 4.3 min on 16 vCPUs (Intel Xeon).", "pydefect, finite-size charge corrections, 27 runs: 2 to 6 s each on 4 vCPUs, summing to 84 s.", "Its runs, timed or not, include those on the perfect crystal, and the semilocal search for the defect's structures."]}}